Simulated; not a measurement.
{"formula": "LiBH4", "space_group": "Ama2", "property": "elastic stiffness", "method": {"name": "r²SCAN, from the stresses under strains of about 1% with the atoms relaxed, at 0 K", "program": "dft", "known_error": "In our tests of r²SCAN on semiconductors and insulators without moments, the bulk modulus was typically 6% from the measured one (167 crystals), and the shear modulus 4%, mostly too high (57)."}, "notes": ["The constants are the independent ones, in Voigt's notation, with x along a and y in the plane of a and b.", "The first three moduli are a polycrystal's, as Hill's means of Reuss's and Voigt's bounds, and they give the sound speeds and the Debye temperature. The hydrostatic bulk modulus is a single crystal's, in the limit of zero pressure. The minimum conductivity is Cahill's estimate of what vibrations alone would carry in the same solid fully disordered, at high temperature, and isn't the crystal's.", "An elastically stable crystal can still have unstable vibrations.", "The remaining notes are on the crystal's structure and ground state.", "A real form can lie above another if it is made at high pressure or temperature. DFT can also misrank two forms, as r²SCAN puts rutile above anatase, and hcp Co above bcc.", "The gap in r²SCAN is typically 20 to 30% too narrow, by our tests."], "caution": "Some of these results are doubtful; see the notes after them.", "values": {"bulk_modulus_GPa": 18.0, "shear_modulus_GPa": 9.5, "young_modulus_GPa": 24.3, "poisson_ratio": 0.28, "elastically_stable": true, "elastic_constants_GPa": {"C11": 42.4, "C12": 7.2, "C13": 6.8, "C22": 27.6, "C23": 20.6, "C33": 23.9, "C44": 22.2, "C55": 7.8, "C66": 10.6}, "density_g_per_cm3": 0.72, "hydrostatic_bulk_modulus_GPa": 17.9, "bulk_modulus_bounds_GPa": [17.9, 18.1], "shear_modulus_bounds_GPa": [7.0, 12.1], "universal_anisotropy_index": 3.7, "bulk_over_shear_modulus": 1.89, "young_moduli_along_x_y_z_GPa": [40.3, 9.8, 8.5], "linear_compressibilities_along_x_y_z_per_TPa": [17.3, 11.7, 26.9], "longitudinal_sound_speed_km_per_s": 6.52, "transverse_sound_speed_km_per_s": 3.63, "mean_sound_speed_km_per_s": 4.04, "debye_temperature_K": 593, "minimum_lattice_thermal_conductivity_W_per_m_K": 1.9}, "measured": ["Measured on LiBH4 (Pnma): bulk modulus 14.5 GPa.", "Measured on LiBH4 (Pnma): density 0.666 g/cm³.", "Measured on LiBH4 (orthorhombic, Pnma): density 0.66 g/cm³.", "Measured on LiBH4 (Pnma): density 0.67 g/cm³."], "structure": {"cell": {"a": 6.275, "b": 5.653, "c": 5.642}, "sites": [["Li", "4a", 0, 0, 0], ["B", "4b", 0.25, 0.2359, 0.2385], ["H", "4b", 0.25, 0.0206, 0.2398], ["H", "4b", 0.25, 0.2878, 0.4473], ["H", "8c", 0.0922, 0.3152, 0.1408]], "relaxed_in": "r²SCAN", "starting_structure": "a calculated one from the Materials Project"}, "ground_state": {"method": "r²SCAN", "program": "dft", "energy_above_hull_meV_per_atom": 20, "magnetic_order": "none"}, "notes_on_the_results": {"notes": ["The crystal is so anisotropic that its polycrystal's shear modulus, and what follows from that, is only a rough guide.", "The remaining notes are on the crystal's structure and ground state.", "The crystal lies 20 meV per atom above another structure of this formula, one from the Materials Project in space group Pnma."]}, "run_times": {"this_property": ["r²SCAN relaxation in a fixed cell for the elastic constants, 6 runs (12 atoms, 192 k-points, 5 steps): 8 to 10 s each on 16 vCPUs (AMD EPYC), summing to 57 s.", "r²SCAN relaxation in a fixed cell for the elastic constants (12 atoms, 192 k-points, 1 step): 6 s on 4 vCPUs (AMD EPYC).", "Together these used 16 vCPU-minutes."]}}